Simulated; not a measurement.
{"series": "Ions by the loss of H from HfH3X, in the gas", "what_changes": "the ligand X", "about": "These values are gathered from the members' own records, and the series may have further members that aren't given here. A pair of members is compared in the methods that have both. The methods disagree on it if two put it in opposite orders, each by more than any stated margin, and it's otherwise too close to tell if one is within that margin. Signs are counted likewise. A percentage is null where the mean size is within the margin. Agreement between methods doesn't show that they're right.", "quantities": [{"quantity": "the threshold at 0 K of dissociative attachment, with the electron on what is lost, in eV", "methods_and_checks": ["A threshold is the least energy that an electron has to bring for the parts at rest, with no barrier or resonance calculated, and a negative one means that the step gives out energy. Single points in PySCF, in a triple-zeta basis with diffuse functions (quadruple zeta for CCSD(T)), on ωB97X-D3(BJ) structures, with a shared spin–orbit shift and, unless the value is vertical, zero-point energy. A member may never have been made. Each ion has the lowest form that any start reached. Other isomers weren't searched for, and may lie lower. Thresholds of attachment aren't checked against measurements."], "members": [{"member": "e⁻ + HfCpH3 → HfCpH2 + H⁻ (X = Cp)", "ωB97M-V": 2.62, "PBE0-D3(BJ)": 2.64, "r²SCAN-D4": 2.57, "B2GP-PLYP-D3(BJ)": 2.79, "CCSD(T)": 2.64}, {"member": "e⁻ + HfH4 → HfH3 + H⁻ (X = H)", "ωB97M-V": 2.63, "PBE0-D3(BJ)": 2.65, "r²SCAN-D4": 2.59, "B2GP-PLYP-D3(BJ)": 2.8, "CCSD(T)": 2.66}, {"member": "e⁻ + HfH3Cl → HfH2Cl + H⁻ (X = Cl)", "ωB97M-V": 2.6, "PBE0-D3(BJ)": 2.63, "r²SCAN-D4": 2.57, "B2GP-PLYP-D3(BJ)": 2.77, "CCSD(T)": 2.62}, {"member": "e⁻ + HfH3(SH) → HfH2(SH) + H⁻ (X = SH, sulfanyl)", "ωB97M-V": 2.61, "PBE0-D3(BJ)": 2.63, "r²SCAN-D4": 2.56, "B2GP-PLYP-D3(BJ)": 2.78, "CCSD(T)": 2.63}], "agreement": {"margin": 0.05, "all methods": {"on_each_member's_sign": {"agree": 4, "disagree": 0}, "on_each_pair's_order": {"agree": 0, "disagree": 0, "too_close_to_tell": 6}}, "PBE0-D3(BJ) against ωB97M-V": {"on_each_member's_sign": {"agree": 4, "disagree": 0}, "on_each_pair's_order": {"agree": 0, "disagree": 0, "too_close_to_tell": 6}, "mean_difference": 0.0225, "mean_absolute_difference_as_percent_of_the_mean_size": 0.9, "mean_absolute_difference_in_changes_between_members_as_percent_of_their_mean_size": null}, "r²SCAN-D4 against ωB97M-V": {"on_each_member's_sign": {"agree": 4, "disagree": 0}, "on_each_pair's_order": {"agree": 0, "disagree": 0, "too_close_to_tell": 6}, "mean_difference": -0.0425, "mean_absolute_difference_as_percent_of_the_mean_size": 1.6, "mean_absolute_difference_in_changes_between_members_as_percent_of_their_mean_size": null}, "B2GP-PLYP-D3(BJ) against ωB97M-V": {"on_each_member's_sign": {"agree": 4, "disagree": 0}, "on_each_pair's_order": {"agree": 0, "disagree": 0, "too_close_to_tell": 6}, "mean_difference": 0.17, "mean_absolute_difference_as_percent_of_the_mean_size": 6.5, "mean_absolute_difference_in_changes_between_members_as_percent_of_their_mean_size": null}, "CCSD(T) against ωB97M-V": {"on_each_member's_sign": {"agree": 4, "disagree": 0}, "on_each_pair's_order": {"agree": 0, "disagree": 0, "too_close_to_tell": 6}, "mean_difference": 0.0225, "mean_absolute_difference_as_percent_of_the_mean_size": 0.9, "mean_absolute_difference_in_changes_between_members_as_percent_of_their_mean_size": null}}}, {"quantity": "the threshold at 0 K of dissociative ionisation, in eV", "methods_and_checks": ["A threshold is the least energy that an electron has to bring for the parts at rest, with no barrier or resonance calculated, and a negative one means that the step gives out energy. Single points in PySCF, in a triple-zeta basis with diffuse functions (quadruple zeta for CCSD(T)), on ωB97X-D3(BJ) structures, with a shared spin–orbit shift and, unless the value is vertical, zero-point energy. A member may never have been made. Each ion has the lowest form that any start reached. Other isomers weren't searched for, and may lie lower. The check that follows covers only the members that are marked as within it. On 16 measured thresholds of dissociative ionisation (of halomethanes, three hydrides and three carbonyls), ωB97M-V is off by a mean of 0.25 eV (2.1%), which passes the limit of 3% that was set beforehand, as do its trends."], "members": [{"member": "e⁻ + HfCpH3 → HfCpH2⁺ + H + 2 e⁻ (X = Cp)", "ωB97M-V": 9.7, "PBE0-D3(BJ)": 9.52, "r²SCAN-D4": 9.65, "B2GP-PLYP-D3(BJ)": 9.62, "CCSD(T)": 9.73}, {"member": "e⁻ + HfH4 → HfH3⁺ + H + 2 e⁻ (X = H)", "ωB97M-V": 10.7, "PBE0-D3(BJ)": 10.58, "r²SCAN-D4": 10.71, "B2GP-PLYP-D3(BJ)": 10.62, "CCSD(T)": 10.69}, {"member": "e⁻ + HfH3Cl → HfH2Cl⁺ + H + 2 e⁻ (X = Cl)", "ωB97M-V": 10.77, "PBE0-D3(BJ)": 10.61, "r²SCAN-D4": 10.71, "B2GP-PLYP-D3(BJ)": 10.68, "CCSD(T)": 10.76}, {"member": "e⁻ + HfH3(SH) → HfH2(SH)⁺ + H + 2 e⁻ (X = SH, sulfanyl)", "ωB97M-V": 10.5, "PBE0-D3(BJ)": 10.33, "r²SCAN-D4": 10.42, "B2GP-PLYP-D3(BJ)": 10.39, "CCSD(T)": 10.49}], "agreement": {"margin": 0.05, "all methods": {"on_each_member's_sign": {"agree": 4, "disagree": 0}, "on_each_pair's_order": {"agree": 5, "disagree": 0, "too_close_to_tell": 1}}, "PBE0-D3(BJ) against ωB97M-V": {"on_each_member's_sign": {"agree": 4, "disagree": 0}, "on_each_pair's_order": {"agree": 5, "disagree": 0, "too_close_to_tell": 1}, "mean_difference": -0.157, "mean_absolute_difference_as_percent_of_the_mean_size": 1.5, "mean_absolute_difference_in_changes_between_members_as_percent_of_their_mean_size": 5.6}, "r²SCAN-D4 against ωB97M-V": {"on_each_member's_sign": {"agree": 4, "disagree": 0}, "on_each_pair's_order": {"agree": 5, "disagree": 0, "too_close_to_tell": 1}, "mean_difference": -0.045, "mean_absolute_difference_as_percent_of_the_mean_size": 0.5, "mean_absolute_difference_in_changes_between_members_as_percent_of_their_mean_size": 8.2}, "B2GP-PLYP-D3(BJ) against ωB97M-V": {"on_each_member's_sign": {"agree": 4, "disagree": 0}, "on_each_pair's_order": {"agree": 6, "disagree": 0}, "mean_difference": -0.09, "mean_absolute_difference_as_percent_of_the_mean_size": 0.9, "mean_absolute_difference_in_changes_between_members_as_percent_of_their_mean_size": 2.9}, "CCSD(T) against ωB97M-V": {"on_each_member's_sign": {"agree": 4, "disagree": 0}, "on_each_pair's_order": {"agree": 6, "disagree": 0}, "mean_difference": 0.0, "mean_absolute_difference_as_percent_of_the_mean_size": 0.1, "mean_absolute_difference_in_changes_between_members_as_percent_of_their_mean_size": 3.5}}}, {"quantity": "the threshold at 0 K of dissociative attachment, with the electron on what remains, in eV", "methods_and_checks": ["A threshold is the least energy that an electron has to bring for the parts at rest, with no barrier or resonance calculated, and a negative one means that the step gives out energy. Single points in PySCF, in a triple-zeta basis with diffuse functions (quadruple zeta for CCSD(T)), on ωB97X-D3(BJ) structures, with a shared spin–orbit shift and, unless the value is vertical, zero-point energy. A member may never have been made. Each ion has the lowest form that any start reached. Other isomers weren't searched for, and may lie lower. Thresholds of attachment aren't checked against measurements."], "members": [{"member": "e⁻ + HfCpH3 → HfCpH2⁻ + H (X = Cp)", "note": "The methods disagree on the spin of HfCpH2⁻: the triplet is lower in PBE0-D3(BJ) and r²SCAN-D4, by up to 0.13 eV. The relaxed HfCpH2⁻ is taken as the singlet in every method.", "ωB97M-V": 3.01, "PBE0-D3(BJ)": 2.84, "r²SCAN-D4": 2.86, "B2GP-PLYP-D3(BJ)": 2.87, "CCSD(T)": 2.83}, {"member": "e⁻ + HfH4 → HfH3⁻ + H (X = H)", "note": "The triplet of HfH3⁻ lies too close to its singlet to be sure of its spin. In the reference determinant of CCSD(T), HfH3⁻ is a mixture of spins (⟨S²⟩ is 0.38, against 0.00 for a pure singlet), which makes CCSD(T) less sure.", "ωB97M-V": 2.95, "PBE0-D3(BJ)": 2.72, "r²SCAN-D4": 2.66, "B2GP-PLYP-D3(BJ)": 2.82, "CCSD(T)": 2.75}, {"member": "e⁻ + HfH3Cl → HfH2Cl⁻ + H (X = Cl)", "note": "In ωB97M-V, HfH2Cl⁻ is a mixture of spins (⟨S²⟩ is 0.19, against 0.00 for a pure singlet), and no energy is corrected for that.", "ωB97M-V": 2.58, "PBE0-D3(BJ)": 2.46, "r²SCAN-D4": 2.46, "B2GP-PLYP-D3(BJ)": 2.57, "CCSD(T)": 2.45}, {"member": "e⁻ + HfH3(SH) → HfH2(SH)⁻ (rearranged) + H (X = SH, sulfanyl)", "note": "HfH2(SH)⁻ has 1 stretched or broken S–H bond (3.45 Å) and 1 new Hf–H contact at a bonding distance (1.91 Å). So this value isn't comparable with an intact ion's.", "ωB97M-V": -0.01, "PBE0-D3(BJ)": -0.07, "r²SCAN-D4": -0.11, "B2GP-PLYP-D3(BJ)": -0.14, "CCSD(T)": -0.13}], "agreement": {"margin": 0.05, "all methods": {"on_each_member's_sign": {"agree": 3, "disagree": 0, "too_close_to_tell": 1}, "on_each_pair's_order": {"agree": 5, "disagree": 0, "too_close_to_tell": 1}}, "PBE0-D3(BJ) against ωB97M-V": {"on_each_member's_sign": {"agree": 3, "disagree": 0, "too_close_to_tell": 1}, "on_each_pair's_order": {"agree": 6, "disagree": 0}, "mean_difference": -0.145, "mean_absolute_difference_as_percent_of_the_mean_size": 6.8, "mean_absolute_difference_in_changes_between_members_as_percent_of_their_mean_size": 5.9}, "r²SCAN-D4 against ωB97M-V": {"on_each_member's_sign": {"agree": 3, "disagree": 0, "too_close_to_tell": 1}, "on_each_pair's_order": {"agree": 6, "disagree": 0}, "mean_difference": -0.165, "mean_absolute_difference_as_percent_of_the_mean_size": 7.7, "mean_absolute_difference_in_changes_between_members_as_percent_of_their_mean_size": 6.4}, "B2GP-PLYP-D3(BJ) against ωB97M-V": {"on_each_member's_sign": {"agree": 3, "disagree": 0, "too_close_to_tell": 1}, "on_each_pair's_order": {"agree": 5, "disagree": 0, "too_close_to_tell": 1}, "mean_difference": -0.103, "mean_absolute_difference_as_percent_of_the_mean_size": 4.8, "mean_absolute_difference_in_changes_between_members_as_percent_of_their_mean_size": 4.1}, "CCSD(T) against ωB97M-V": {"on_each_member's_sign": {"agree": 3, "disagree": 0, "too_close_to_tell": 1}, "on_each_pair's_order": {"agree": 6, "disagree": 0}, "mean_difference": -0.157, "mean_absolute_difference_as_percent_of_the_mean_size": 7.4, "mean_absolute_difference_in_changes_between_members_as_percent_of_their_mean_size": 3.1}}}]}